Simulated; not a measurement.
{"formula": "YZrAs", "space_group": "I4/mmm", "property": "plasma frequency and Fermi velocity", "method": {"name": "r²SCAN", "program": "The DFT code and BoltzTraP2 26.3.1", "known_error": "In our tests on 28 metals, its plasma frequencies missed the measured ones by 13% in the median and were mostly too high, most of all in the magnets Fe and FeSn, at 1.7 and 2.6 times the measured."}, "notes": ["BoltzTraP2 interpolated the bands from 918 irreducible k-points. The sums over the Fermi surface are at 300 K, without spin–orbit coupling. The plasma frequency is Drude's, unscreened. All electrons are taken to have one mean free path λ, which isn't calculated. Correlations that make electrons heavier are left out.", "These are the figures of the magnetic order that is given, and can change much with that order."], "caution": "The crystal's structure or ground state is in some doubt; see the notes after the results.", "values": {"plasma_frequency_eV": 3.57, "rms_fermi_velocity_1e5_m_per_s": 3.69, "resistivity_times_mean_free_path_1e-16_ohm_m2": 16.7, "lowest_plasma_frequency_eV": 2.31, "highest_plasma_frequency_eV": 4.05, "resistivity_times_mean_free_path_along_best_axis_1e-16_ohm_m2": 13.4, "resistivity_times_mean_free_path_along_worst_axis_1e-16_ohm_m2": 33.1, "spin_polarisation_of_current_percent": 8}, "structure": {"cell": {"a": 4.081, "c": 15.982}, "sites": [["Y", "4e", 0, 0, 0.1782], ["Zr", "4c", 0, 0.5, 0], ["As", "4e", 0, 0, 0.3689]], "relaxed_in": "r²SCAN", "starting_structure": "a calculated one, made by putting other elements into a structure from the Materials Project or the Crystallography Open Database and relaxing it with the learned potential PET-OMat"}, "ground_state": {"method": "r²SCAN", "program": "dft", "energy_above_hull_meV_per_atom": 76, "magnetic_order": "ferromagnetic", "kind_of_order_is_decided_in_this_method": false}, "notes_on_the_results": {"notes": ["The plasma frequency is 4.05 eV in the ab plane and 2.31 along c, with a root mean square of 3.57.", "The resistivity times λ is 13.4 × 10⁻¹⁶ Ω m² in the ab plane and 33.1 along c, with a harmonic mean of 16.7.", "The mean plasma frequency is 2.62 eV for the majority spin and 2.41 eV for the minority spin, which add in squares. In these sums the two spins have 0.28 and 0.51 states per eV and atom, with root-mean-square velocities of 4.55 and 3.11 × 10⁵ m/s. With one relaxation time, the current's spin polarisation is 8%, in favour of the majority spin.", "The remaining notes are on the crystal's structure and ground state.", "The magnetic order is undecided, since the lowest states are too close to rank with confidence. DFT often gives a metal weak moments that the real one lacks, so this one's may not be real."]}, "run_times": {"this_property": ["r²SCAN single point with band energies, 7 runs (6 atoms, 800 k-points, spin-polarised): from 16 s (bands at 60 k-points) to 31 s (bands at 918 k-points) on 16 vCPUs (AMD EPYC), summing to 2.6 min.", "BoltzTraP2, band interpolation and Boltzmann transport, 4 runs (6 atoms, 9 bands): from 5 s (161 irreducible k-points) to 11 s (918 irreducible k-points) on 4 vCPUs (AMD EPYC), summing to 28 s.", "Together these used 43 vCPU-minutes."]}}